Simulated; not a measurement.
{"conductor": "Ru (hcp)", "grain_boundary": "asymmetric 77° boundary (9 -5 -4 -3)/(-3 8 -5 -7)", "guest": "O", "series": ["One O atom in each repeat of the asymmetric 77° boundary (9 -5 -4 -3)/(-3 8 -5 -7) of Ru (hcp)"], "method_of_the_energies": "Plane-wave PAW DFT in our DFT code, at 0 K, without vibrations or spin–orbit coupling. The periodic cell has 204 atoms, and two boundaries about 15 Å apart, which an inversion makes alike. r²SCAN relaxed its atoms (to 0.015 eV/Å, on a coarser mesh, and without the program's test for saddles) and its third vector. The energies are single points on a mesh of 24 k-points in the whole zone, in a single layer along the normal, with a Gaussian smearing of 0.15 eV extrapolated to none, and with the search for lower electronic states on. Those in PBEsol and RPBE are on r²SCAN's structures, scaled evenly to each method's own bulk volume. The plane waves fade out smoothly around 540 eV in r²SCAN, 510 eV in PBEsol and 510 eV in RPBE. The segregation energy is the cost of moving the guest to the boundary from the perfect crystal, so a negative one favours the boundary. In the perfect crystal the guest has the lowest of 3 forms that r²SCAN relaxed, in holes that a learned potential proposed or in an atom's place. That cell is fixed, and has 144 sites and 66 k-points. Any of the host's atoms that are gained or lost count at the bulk's energy. The clean boundary has the same cutoffs and k-points.", "method_of_the_resistance": "Landauer transmission at zero bias between two semi-infinite perfect crystals, from plane-wave PAW DFT in our DFT code, in r²SCAN, PBEsol and LAK (the meta-GGA of Lebeda, Aschebrock and Kümmel), all on one structure. The junction's potential comes from a slab of 306 atoms, with about 15 Å or more of each crystal, k-points that span 38 Å or more, a Gaussian smearing of 0.1 eV and no search for lower electronic states. Each crystal's potential comes from a bulk run of its own. The plane waves fade out smoothly around 540 eV in r²SCAN, 510 eV in PBEsol and 570 eV in LAK. The conductance per area, G, is averaged over the electrons' energies at 300 K, with the atoms at rest, and is summed over 62 inequivalent k-points in r²SCAN, on a fixed mesh of 12×10. With G₁ and G₂ the perfect crystals' ballistic conductances, the specific resistance is 1/G − (1/G₁ + 1/G₂)/2, a formula that takes the arriving electrons' directions to be randomised. 1 fΩ m² is 10⁻¹⁵ Ω m². The junction is one boundary of the periodic cell, cut midway to the next on each side, and not relaxed again. The program's second, refined self-consistent run was left out.", "structure_found_by": "The clean boundary is the lowest that r²SCAN relaxed after a search on learned potentials. The learned potential PET-MAD relaxed one O atom in each of 128 of the boundary's holes, which gave 116 unlike sites that lie within 4 Å of its plane and beside a disturbed atom. This series takes that potential's three lowest, and others spread evenly over its ranks. This one was number 98 from the lowest, and r²SCAN relaxed it, with no annealing. The guests repeat with the cell.", "tests": "For three lone O and C atoms at such boundaries in Ru and Cu, finer meshes at the boundary changed the segregation energy by at most 0.025 eV (2.5%). A finer sum over k-points, with 15 Å of each crystal in place of 11, changed the added resistance by at most 3% of itself. Thicker grains weren't tested with a guest. Without one, grains about 1.7 times as thick changed the resistance by 7% in MoSi2, by 4% in Cu and by under 2% in seven other conductors. On 15 ordered grain boundaries in 11 conductors, 25 Å of each crystal in the slab changed the resistance by at most 0.5%. As a second code, SIESTA with TBtrans repeated 21 of our smaller general boundaries and faults in PBEsol, on the same structures and by the same formula. Of those, 9 had guests, and all were drawn at random. Our DFT code's whole resistance differed from SIESTA's by a median 0.9%, and by at most 19%.", "lab_check": "We found no usable measurement of what a known amount of an impurity adds to a boundary's resistance. On elemental metals' clean boundaries this method missed its lab check, as in earlier studies, since real polycrystals resisted up to several times as much. These energies haven't been compared with measurements.", "geometry": {"chosen": "At random, from the boundaries with unlike planes on the two sides that fit a small periodic cell, are turned by over 15° and lie over 10° from a symmetric one. It stands for a general boundary, but isn't a draw from a real film's.", "lower grain": {"plane": "(9 -5 -4 -3)", "along_x": "[-1 -4 5 -3]"}, "upper grain": {"plane": "(-3 8 -5 -7)", "along_x": "[-4 -1 5 -3]"}, "disorientation_deg": 77, "that_smallest_equivalent_rotation's_axis_from_the_boundary's_normal_deg": 36, "largest_strain_of_either_grain_in_the_plane_percent": 0.14, "r²SCAN_lattice_constants_A": [2.704, 2.704, 4.262]}, "doubts": ["Some of these results are doubtful; see the notes after them."], "guests_per_nm2": 1.09, "segregation_energy_eV": {"r²SCAN": -0.23, "PBEsol": -0.23, "RPBE": -0.2}, "resistance": {"r²SCAN": {"specific_resistance_fOhm_m2": 0.82, "conductance_per_fOhm_m2": 0.6907, "perfect_crystal's_ballistic_conductance_per_fOhm_m2": {"lower grain": 1.53, "upper grain": 1.66}, "percent_of_channels_reflected": {"lower grain": 54.9, "upper grain": 58.3}, "percent_that_must_reflect_for_want_of_a_channel_at_the_same_wavevector_of_this_cell": {"lower grain": 1.0, "upper grain": 8.0}, "change_in_the_resistance_on_every_other_k_point_percent": -1.2}, "PBEsol": {"specific_resistance_fOhm_m2": 0.822, "conductance_per_fOhm_m2": 0.6879, "perfect_crystal's_ballistic_conductance_per_fOhm_m2": {"lower grain": 1.53, "upper grain": 1.65}, "percent_of_channels_reflected": {"lower grain": 54.9, "upper grain": 58.2}, "percent_that_must_reflect_for_want_of_a_channel_at_the_same_wavevector_of_this_cell": {"lower grain": 1.0, "upper grain": 8.0}, "change_in_the_resistance_on_every_other_k_point_percent": -1.0}, "LAK": {"specific_resistance_fOhm_m2": 0.829, "conductance_per_fOhm_m2": 0.6866, "perfect_crystal's_ballistic_conductance_per_fOhm_m2": {"lower grain": 1.53, "upper grain": 1.66}, "percent_of_channels_reflected": {"lower grain": 55.2, "upper grain": 58.6}, "percent_that_must_reflect_for_want_of_a_channel_at_the_same_wavevector_of_this_cell": {"lower grain": 1.0, "upper grain": 9.0}, "change_in_the_resistance_on_every_other_k_point_percent": -1.2}}, "its_range_across_methods_as_percent_of_their_mean": 1.2, "resistivity_that_one_such_boundary_across_a_line_every_10_nm_would_add_uOhm_cm": {"r²SCAN": 8.2, "PBEsol": 8.22, "LAK": 8.29}, "the_clean_boundary": {"r²SCAN_energy_J_m2": 1.85, "specific_resistance_fOhm_m2": {"r²SCAN": 0.704, "PBEsol": 0.706, "LAK": 0.713}}, "added_resistance": {"fOhm_m2": {"r²SCAN": 0.116, "PBEsol": 0.116, "LAK": 0.117}, "as_percent_of_the_clean": {"r²SCAN": 16.4, "PBEsol": 16.5, "LAK": 16.4}, "agreement": "Every method has the resistance rise.", "fOhm_m2_on_every_other_k_point": {"r²SCAN": 0.113, "PBEsol": 0.114, "LAK": 0.113}}, "the_boundary": {"about": "In r²SCAN, against the perfect crystal with as many atoms. An atom is disturbed if its dozen or so nearest neighbours lie, as a root mean square, over 0.26 Å from their places on either side. Those counts, the distances and the holes are of the host's atoms alone. A guest's neighbours reach to 1.25 times its shortest bond to another element, allowing for the atoms' sizes.", "guests": [{"height_over_the_boundary's_plane_A": -3.6, "neighbours_A": [["Ru", 1.89], ["Ru", 1.92], ["Ru", 1.92], ["Ru", 1.93]], "Voronoi_volume_A3": 9.9, "Bader_charge_e": -0.98}], "the_guest_in_the_bulk": {"sort": "an added atom", "neighbours_A": [["Ru", 1.88], ["Ru", 1.91], ["Ru", 1.91], ["Ru", 1.91]], "Voronoi_volume_A3": 9.9, "Bader_charge_e": -0.98}, "farthest_that_a_host_atom_moved_A": 0.38, "with_the_guests": {"repeat's_area_A2": 92.0, "excess_volume_A3_per_A2": 0.3, "disturbed_atoms_per_nm2": 36.9, "thickness_of_their_layer_A": 8.2, "change_in_pairs_within_3.24_A_per_nm2": {"Ru–Ru": -18.5}, "shortest_distances_A": {"Ru–Ru": {"here": 2.29, "in_the_bulk": 2.64}}, "roomiest_hole's_distance_to_its_atoms_A": {"here": 2.12, "in_the_bulk": 1.89}}, "clean": {"repeat's_area_A2": 92.0, "excess_volume_A3_per_A2": 0.25, "disturbed_atoms_per_nm2": 32.6, "thickness_of_their_layer_A": 5.1, "change_in_pairs_within_3.24_A_per_nm2": {"Ru–Ru": -18.5}, "shortest_distances_A": {"Ru–Ru": {"here": 2.28, "in_the_bulk": 2.64}}, "roomiest_hole's_distance_to_its_atoms_A": {"here": 2.13, "in_the_bulk": 1.89}}}, "structure": {"repeat_in_the_plane_A": [[8.3278, 0.0, 0.0], [-1.3171, 11.0508, 0.0]], "lower_crystal": {"fills_the_heights_below_A": 0.0, "vectors_A": [[8.3278, 0.0, 0.0], [-1.3171, 11.0508, 0.0], [3.945, -2.4985, 0.2934]], "atoms_A": [["Ru", 4.272, 11.716, -1.051], ["Ru", 3.614, 9.329, -0.122]]}, "atoms_between_A": [["Ru", 3.407, 1.702, 0.138], ["Ru", -0.746, 6.854, 0.182], ["Ru", 6.023, 10.292, 0.406], ["Ru", 3.188, 4.313, 0.474], ["Ru", 1.665, 7.822, 0.719], ["Ru", 7.125, 1.838, 0.757], ["Ru", 5.557, 5.258, 0.971], ["Ru", 1.425, 10.408, 1.069], ["Ru", 1.216, 2.732, 1.297], ["Ru", 5.364, 7.923, 1.326], ["Ru", 1.025, 5.264, 1.49], ["Ru", 5.162, 0.293, 1.586], ["Ru", -0.539, 8.871, 1.926], ["Ru", 4.944, 2.894, 1.955], ["Ru", 3.391, 6.36, 2.198], ["Ru", 0.56, 0.404, 2.263], ["Ru", 7.333, 3.793, 2.515], ["Ru", 3.247, 9.026, 2.522], ["Ru", 6.887, 6.445, 2.729], ["Ru", 2.977, 1.355, 2.824], ["Ru", 5.629, 9.916, 3.068], ["O", 0.415, 6.124, 3.091], ["Ru", 2.724, 3.941, 3.099], ["Ru", 6.713, 1.452, 3.44], ["Ru", 1.368, 7.72, 3.446], ["Ru", 5.09, 4.858, 3.684], ["Ru", 0.986, 10.134, 3.765], ["Ru", 4.952, 7.516, 3.985], ["Ru", 0.799, 2.317, 4.027], ["Ru", 3.408, 10.993, 4.28], ["Ru", 0.58, 4.788, 4.471], ["Ru", -0.962, 8.512, 4.557], ["Ru", 4.567, 2.495, 4.682], ["Ru", 2.915, 6.035, 4.809], ["Ru", 0.213, 0.023, 5.048], ["Ru", 6.911, 3.422, 5.223], ["Ru", 2.754, 8.648, 5.259], ["Ru", 6.727, 5.983, 5.266], ["Ru", 5.086, 9.539, 5.562], ["Ru", 2.62, 0.991, 5.575], ["Ru", 2.386, 3.546, 5.687], ["Ru", 0.722, 7.045, 5.95], ["Ru", 6.348, 1.077, 6.078], ["Ru", 4.779, 4.576, 6.359], ["Ru", 0.662, 9.676, 6.406], ["Ru", 4.266, 7.109, 6.619], ["Ru", 0.51, 2.058, 6.768], ["Ru", 0.115, 4.678, 7.041], ["Ru", 3.175, 10.614, 7.059], ["Ru", 4.409, 2.206, 7.534], ["Ru", 6.563, 6.407, 7.571], ["Ru", 5.998, 8.942, 7.572], ["Ru", 2.024, 6.551, 8.002], ["Ru", 2.563, 3.985, 8.023], ["Ru", -0.753, 10.853, 8.202], ["Ru", -0.027, 8.194, 8.3], ["Ru", 6.893, 1.478, 8.478], ["Ru", 6.294, 4.016, 8.497], ["Ru", 3.72, 8.38, 8.775], ["Ru", 4.332, 5.768, 8.819], ["Ru", 2.341, 1.598, 9.032], ["Ru", 1.679, 10.078, 9.034], ["Ru", 0.338, 3.295, 9.308], ["Ru", -0.238, 5.86, 9.478], ["Ru", 5.44, 10.21, 9.693], ["Ru", 6.098, 7.643, 9.787], ["Ru", 4.73, 0.875, 9.888], ["Ru", 4.121, 3.416, 9.986], ["Ru", 2.15, 5.202, 10.293], ["Ru", 1.502, 7.767, 10.312], ["Ru", 0.158, 0.992, 10.576], ["Ru", -0.502, 9.494, 10.577], ["Ru", 6.514, 2.735, 10.821], ["Ru", 5.872, 5.272, 10.885], ["Ru", 3.893, 7.043, 11.142], ["Ru", 3.232, 9.625, 11.172], ["Ru", 2.566, 0.291, 11.366], ["Ru", 1.914, 2.826, 11.417], ["Ru", -0.049, 4.584, 11.73], ["Ru", -0.694, 7.167, 11.803], ["Ru", 5.633, 8.924, 12.026], ["Ru", 6.292, 0.42, 12.051], ["Ru", 4.327, 2.147, 12.267], ["Ru", 3.673, 4.709, 12.354], ["Ru", 1.705, 6.457, 12.614], ["Ru", 1.044, 9.029, 12.651], ["Ru", -0.943, 10.78, 12.885], ["Ru", -0.271, 2.264, 12.93], ["Ru", 6.085, 4.003, 13.179], ["Ru", 5.421, 6.573, 13.231], ["Ru", 3.446, 8.326, 13.476], ["Ru", 2.788, 10.878, 13.504], ["Ru", 2.135, 1.573, 13.751], ["Ru", 1.482, 4.121, 13.812], ["Ru", -0.497, 5.871, 14.068], ["Ru", 7.17, 8.44, 14.12], ["Ru", 5.197, 10.184, 14.363], ["Ru", 5.854, 1.684, 14.395], ["Ru", 3.888, 3.423, 14.643], ["Ru", 3.229, 5.99, 14.697], ["Ru", 1.251, 7.744, 14.943], ["Ru", 0.594, 10.301, 14.987]], "upper_crystal": {"fills_the_heights_above_A": 15.11, "vectors_A": [[-8.3278, 0.0, 0.0], [1.3171, -11.0508, 0.0], [-2.6312, 4.303, 0.2932]], "atoms_A": [["Ru", 0.596, 10.293, 14.988], ["Ru", -0.935, 10.766, 12.886]]}}, "notes_on_the_results": {"doubts": ["Atoms in the middle between the two boundaries lie up to 0.2 Å from the crystal's sites, so the junction is strained where it meets the perfect crystals, and a longer cell may give other values."]}, "run_times": ["relaxations of the guest in the boundary's holes, on the learned potential PET-MAD (204 atoms): 318 s on 32 vCPUs (Intel Xeon).", "r²SCAN relaxation of the boundary with its guest, in our DFT code (204 atoms): 21 s on one H200.", "r²SCAN single points of the grains' perfect crystals, in our DFT code, 2 runs (2 atoms): 6 to 12 s each on one H200.", "r²SCAN relaxation of the clean boundary, in our DFT code (202 atoms): 14 s on one H200.", "relaxations of the guest in the perfect crystal's holes, on the learned potential PET-MAD (145 atoms): 95 s on 16 vCPUs (Intel Xeon).", "r²SCAN relaxation of the guest in the perfect crystal, in our DFT code, 3 runs (144 to 145 atoms): 184 to 344 s each on 16 vCPUs (AMD EPYC).", "r²SCAN single point of the perfect supercell, in our DFT code (144 atoms): 56 s on 16 vCPUs (AMD EPYC).", "r²SCAN single point of the guest in the perfect crystal, in our DFT code (145 atoms): 90 s on one H200.", "r²SCAN single point of the perfect supercell, in our DFT code (144 atoms): 72 s on one H200.", "PBEsol relaxation of the bulk, in our DFT code (2 atoms): 8 s on 16 vCPUs (AMD EPYC).", "PBEsol single point of the guest in the perfect crystal, in our DFT code (145 atoms): 56 s on one H200.", "PBEsol single point of the perfect supercell, in our DFT code (144 atoms): 40 s on one H200.", "RPBE relaxation of the bulk, in our DFT code (2 atoms): 9 s on 16 vCPUs (AMD EPYC).", "RPBE single point of the guest in the perfect crystal, in our DFT code (145 atoms): 57 s on one H200.", "RPBE single point of the perfect supercell, in our DFT code (144 atoms): 44 s on one H200.", "r²SCAN single point of the bicrystal with its guests, in our DFT code (204 atoms): 86 s on one H200.", "PBEsol single point of the bicrystal with its guests, in our DFT code (204 atoms): 45 s on one H200.", "PBEsol single points of the grains' perfect crystals, in our DFT code (2 atoms): 9 s on one H200.", "RPBE single point of the bicrystal with its guests, in our DFT code (204 atoms): 63 s on one H200.", "RPBE single points of the grains' perfect crystals, in our DFT code (2 atoms): 10 s on one H200.", "r²SCAN single point of the bicrystal, in our DFT code (202 atoms): 90 s on one H100.", "PBEsol single point of the bicrystal, in our DFT code (202 atoms): 56 s on one H200.", "RPBE single point of the bicrystal, in our DFT code (202 atoms): 45 s on one H200.", "r²SCAN transmission in our DFT code, 2 runs (305 to 306 atoms): 256 to 259 s each on one H200.", "PBEsol transmission in our DFT code, 2 runs (305 to 306 atoms): 228 to 231 s each on one H200.", "LAK transmission in our DFT code, 2 runs (305 to 306 atoms): 287 to 302 s each on one H200.", "r²SCAN relaxation of the boundary with its guests taken out again, in our DFT code (202 atoms): 18 s on one H200."]}